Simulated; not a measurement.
{"formula": "Ag2MgFeF7", "space_group": "Imma", "property": "surface energy and band edges", "of": {"face": "(1 1 0)", "terminations": ["F, with F at 0.35 Å and F at 0.93 Å beneath it as cut", "F, with F at 0.58 Å and F at 0.68 Å beneath it as cut"]}, "method": {"name": "r²SCAN+U (U = 2.5 eV on Fe) on a slab", "program": "dft"}, "notes": ["The cut breaks 8.2 Ag–F (2.44 to 2.60 Å), 4.1 Fe–F (1.93 Å) and 2.1 Mg–F (1.95 Å) bonds per nm², besides 2.1 Ag–F (2.86 Å) contacts, for the two new faces together.", "The slab's two sides differ, so its energy and stress are their means, and any pair of numbers is in the order of the terminations.", "With a U, the d or f electrons at a face may have several states, and no other was sought.", "The slab is bare and stoichiometric. A learned potential (PET-OMat) chose its cut.", "The remaining notes are on the crystal's structure and ground state.", "In our tests on five chlorides and bromides, the gap in r²SCAN with a U was up to 1.5 eV too narrow. We have tested no fluoride, whose gap may be several eV too narrow.", "r²SCAN+U can choose the wrong magnetic order, or give one to a crystal that really has none."], "caution": "Some of these results are doubtful; see the notes after them.", "values": {"mean_surface_energy_J_per_m2": null, "ionisation_energy_eV": null, "electron_affinity_eV": null}, "structure": {"cell": {"a": 7.309, "b": 10.3, "c": 7.69}, "sites": [["Ag", "4a", 0, 0, 0], ["Ag", "4c", 0.25, 0.25, 0.25], ["Mg", "4d", 0.25, 0.25, 0.75], ["Fe", "4b", 0, 0, 0.5], ["F", "4e", 0, 0.25, 0.8387], ["F", "8h", 0, 0.0943, 0.2784], ["F", "16j", 0.1928, 0.1155, 0.5734]], "relaxed_in": "r²SCAN+U (U = 2.5 eV on Fe)", "starting_structure": "a guess, made by putting other elements into another crystal's structure, and relaxing or resizing it with learned potentials", "slab": {"atoms": 66, "thickness_A": 17.9, "surface_cell": {"a": 7.39, "b": 7.39, "gamma": 117.3}}}, "ground_state": {"method": "r²SCAN+U", "program": "dft", "energy_above_hull_meV_per_atom": 2, "magnetic_order": "antiferromagnetic"}, "notes_on_the_results": {"notes": ["As cut, the slab has an electric field inside, from a polar cut or from charge that passes between its sides, and it wasn't relaxed. Another termination of this face needn't have one. Such a field tilts a slab's levels, and makes its energy depend on its thickness. So its figures are unreliable, and none is given as a value."], "on_the_method": {"known_error": "None applies, since it gives no value."}}, "run_times": {"this_property": ["The learned potential PET-OMat, first guess at the structure, which DFT may not use (22 atoms): 8 s on 4 vCPUs (AMD EPYC).", "The learned potential PET-OMat, screening and relaxations of candidate slabs, 5 runs: from 3.0 min (at most 194 atoms, 2 faces) to 10 min (at most 96 atoms, 11 faces) on 16 vCPUs, summing to 25 min.", "r²SCAN+U single point, 29 runs (spin-polarised): from 10 s (22 atoms, 45 k-points) to 14 min (66 atoms, 64 k-points, cell with vacuum) on 16 vCPUs, summing to 1.9 h.", "r²SCAN+U single point, 2 runs (spin-polarised, cell with vacuum): 38 min (176 atoms, 32 k-points) and 42 min (132 atoms, 40 k-points) on 32 vCPUs (Intel Xeon).", "r²SCAN+U single point (22 atoms, 36 k-points, spin-polarised): 21 s on 4 vCPUs (AMD EPYC).", "r²SCAN+U relaxation in a fixed cell, 4 runs (spin-polarised, cell with vacuum): from 2.1 min (110 atoms, 3 k-points, 5 steps) to 5.9 min (132 atoms, 6 k-points, 7 steps) on 16 vCPUs (AMD EPYC), summing to 17 min.", "r²SCAN+U single point with band energies, 2 runs (spin-polarised, cell with vacuum): 7.9 min (132 atoms, 6 k-points, bands at 17 k-points) and 16 min (176 atoms, 9 k-points, bands at 15 k-points) on 16 vCPUs (AMD EPYC).", "r²SCAN+U single point with band energies (22 atoms, 3×3×3 k-mesh, bands at 1 k-point, spin-polarised): 13 s on 4 vCPUs (AMD EPYC).", "HSE06 single point with band energies (22 atoms, 3×3×3 k-mesh, bands at 5 k-points, spin-polarised): 51 s on 16 vCPUs (AMD EPYC).", "HSE06 single point, 2 runs (2 k-points, spin-polarised, cell with vacuum): 3.4 min (88 atoms) and 4.5 min (110 atoms) on 16 vCPUs (AMD EPYC).", "Together these used 93 vCPU-hours.", "These runs were for 8 cuts of its faces together."]}}